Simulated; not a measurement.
{"formula": "CaWON2", "space_group": "P1", "property": "band gap", "method": {"name": "HSE06, without phonons or spin–orbit coupling, but for the values that name the coupling", "program": "dft", "known_error": "In our tests on 150 semiconductors to which it gave 1 to 4 eV, HSE06 missed the measured gap by 0.3 eV on average, and was up to about 1 eV too narrow in ionic ones."}, "notes": ["The change that spin–orbit coupling makes to the gap is from HSE06 made self-consistent with it.", "Coordinates of k are in the reciprocal axes of the conventional cell."], "structure": {"cell": {"a": 5.516, "b": 5.533, "c": 9.632, "alpha": 74.29, "beta": 73.61, "gamma": 60.7}, "sites": [["Ca", "1a", 0, 0, 0], ["Ca", "1a", 0.2383, 0.2488, 0.2526], ["Ca", "1a", 0.4919, 0.49, 0.4991], ["Ca", "1a", 0.7449, 0.7788, 0.7348], ["W", "1a", 0.0939, 0.1504, 0.6344], ["W", "1a", 0.3542, 0.3984, 0.8727], ["W", "1a", 0.6291, 0.6328, 0.1173], ["W", "1a", 0.8778, 0.8561, 0.3672], ["O", "1a", 0.0791, 0.9032, 0.5303], ["O", "1a", 0.5181, 0.0271, 0.5312], ["O", "1a", 0.5618, 0.3766, 0.0441], ["O", "1a", 0.7846, 0.2494, 0.3019], ["N", "1a", 0.0203, 0.4843, 0.0339], ["N", "1a", 0.2112, 0.3155, 0.7521], ["N", "1a", 0.232, 0.717, 0.255], ["N", "1a", 0.2987, 0.7505, 0.7863], ["N", "1a", 0.487, 0.9447, 0.992], ["N", "1a", 0.6839, 0.8099, 0.2595], ["N", "1a", 0.7647, 0.2073, 0.7671], ["N", "1a", 0.9605, 0.4802, 0.502]], "relaxed_in": "r²SCAN", "starting_structure": "a calculated one from the Open Quantum Materials Database"}, "values": {"band_gap_eV": 1.63, "gap_type": "indirect", "valence_top_at": "zone-boundary point k = (0.5, 0.5, 0)", "conduction_bottom_at": "Γ", "least_direct_gap_eV": 1.76, "least_direct_gap_at": "Γ", "band_gap_with_spin_orbit_eV": 1.62, "least_direct_gap_with_spin_orbit_eV": 1.75}, "ground_state": {"method": "r²SCAN", "program": "dft", "energy_above_hull_meV_per_atom": 0, "band_gap_eV": 1.07, "band_gap_with_spin_orbit_eV": 1.06, "magnetic_order": "none"}, "run_times": {"this_property": ["HSE06 single point with band energies, 2 runs (20 atoms): 26 s (18 k-points, bands at 1 k-point) and 91 s (75 k-points, bands at 6 k-points) on 16 vCPUs (AMD EPYC).", "HSE06+SOC single point with band energies (20 atoms, 18 k-points, bands at 1 k-point): 4.5 min on 16 vCPUs (AMD EPYC).", "Together these used 1.7 vCPU-hours."]}}